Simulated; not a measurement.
{"material": "amorphous Si₅₆Al₂₂B₂₂ oxynitride with 22% N", "nominal_atomic_percent": {"Al": 8.45, "B": 8.45, "N": 13.55, "O": 48.04, "Si": 21.51}, "how_its_cells_were_made": "The learned potential PET-MAD-S 1.6 cooled 6 melts of about 101 atoms (starting temperature 4100 to 4400 K) at 110 to 120 K/ps, with its pressure corrected to DFT's, to 45% of their starting temperature, and then to 300 K in a few ps. VASP, in r²SCAN+rVV10 without spin, then relaxed each glass's atoms and volume at 0 K. Springs kept the hot anions from pairing. So fast a quench leaves more disorder than a real glass has, and the composition may really crystallise or unmix.", "caution": "Some of these results are doubtful; see the notes after them.", "cell": "Number 4 of 6. One cell's values scatter about the glass's.", "atoms_in_the_cell": {"Al": 9, "B": 8, "N": 13, "O": 48, "Si": 21}, "structure": {"method": "A learned potential's quench, last relaxed in r²SCAN+rVV10 by our DFT code.", "cubic_cell_side_angstrom": 10.858, "positions_angstrom": {"Al": [[4.59, 9.78, 1.58], [2.97, 10.67, 7.02], [8.27, 1.79, 3.02], [5.14, 9.61, 6.05], [1.37, 8.64, 8.97], [1.98, 8.17, 0.72], [0.42, 2.74, 2.28], [2.58, 9.78, 4.15], [2.34, 1.15, 2.76]], "B": [[9.76, 10.12, 6.6], [7.83, 9.02, 10.22], [7.18, 2.56, 5.99], [7.68, 4.67, 2.58], [5.3, 6.27, 9.03], [10.45, 7.28, 10.49], [3.79, 7.93, 10.17], [2.67, 4.11, 3.46]], "N": [[7.57, 9.79, 0.43], [7.8, 0.02, 3.09], [7.65, 3.89, 6.62], [2.07, 8.17, 4.73], [0.03, 7.95, 0.81], [9.5, 10.66, 5.24], [4.46, 7.95, 6.25], [2.08, 5.34, 4.16], [6.59, 1.8, 7.07], [3.77, 8.75, 0.42], [2.13, 9.15, 7.41], [10.6, 7.81, 9.12], [2.02, 2.89, 3.12]], "O": [[5.94, 9.06, 2.47], [2.72, 1.12, 10.26], [3.3, 10.52, 2.67], [5.29, 0.37, 0.85], [10.82, 4.21, 1.56], [8.82, 1.98, 8.54], [6.75, 10.06, 5.6], [3.69, 10.44, 5.36], [4.75, 5.19, 9.67], [8.12, 3.39, 2.63], [1.33, 9.84, 10.38], [2.16, 3.78, 6.29], [8.01, 8.35, 9.16], [7.61, 1.81, 4.86], [6.53, 5.03, 3.19], [0.08, 1.24, 9.83], [6.56, 0.34, 9.29], [10.31, 0.02, 7.6], [7.55, 1.65, 0.51], [2.43, 7.48, 9.86], [6.7, 6.35, 5.68], [8.89, 3.75, 10.83], [9.35, 8.85, 6.89], [1.1, 1.14, 1.38], [0.17, 2.65, 7.55], [2.13, 6.44, 6.73], [10.09, 1.57, 3.17], [4.63, 2.06, 8.88], [2.35, 1.34, 7.25], [2.26, 7.35, 2.22], [4.87, 7.52, 9.35], [10.8, 7.11, 3.42], [6.32, 5.99, 8.16], [8.46, 5.55, 1.87], [4.8, 6.74, 3.87], [3.77, 3.35, 0.25], [6.88, 3.38, 9.32], [10.61, 9.71, 2.82], [4.74, 10.62, 7.54], [9.85, 6.04, 10.56], [4.28, 5.26, 5.93], [1.32, 0.29, 4.13], [2.34, 3.36, 8.9], [8.56, 8.27, 2.42], [8.73, 6.38, 7.46], [4.62, 5.74, 1.39], [4.05, 4.16, 3.3], [6.25, 3.95, 0.75]], "Si": [[3.37, 2.5, 9.79], [10.55, 0.07, 3.87], [10.31, 1.46, 8.36], [4.99, 5.44, 2.94], [10.2, 8.17, 2.34], [7.83, 0.02, 4.8], [9.29, 7.76, 8.11], [2.68, 7.95, 6.33], [7.36, 5.62, 6.96], [6.64, 0.37, 0.05], [7.42, 3.18, 10.83], [7.46, 9.43, 2.21], [1.78, 2.81, 7.48], [5.59, 0.99, 8.16], [9.58, 4.93, 0.84], [1.27, 0.56, 10.68], [7.6, 2.86, 8.01], [4.82, 4.59, 0.29], [2.64, 5.22, 5.79], [5.1, 6.61, 5.47], [1.59, 6.93, 3.62]]}}, "density": {"method": "The volume that VASP's r²SCAN+rVV10 gave after the learned potential's quench.", "known_error": "It was 4% from the measured density (root mean square) in 45 oxide glasses and dense films.", "g_per_cm3": 2.42}, "thermal_conductivity": {"method": "Calculated by the harmonic theory of Allen and Feldman, in r²SCAN+rVV10 without spin, by our plane-wave PAW DFT code. That relaxed the cell's atoms again at its volume, to 0.003 eV/Å, and found its force constants by perturbation theory, at 500 eV and Γ. They were interpolated to 4×4×4 wavevectors, with the long-ranged forces of the Born charges. A mode's diffusivity sums its couplings to the others by the heat flux, and we gave that sum's delta function a Gaussian's standard deviation of 1.7 meV, which is four spacings of the lower half of the modes. The modes have Bose–Einstein statistics, and the structure is frozen at every temperature. Anharmonicity, the long free paths of sound waves, any electrons' heat and a film's interfaces are left out.", "known_error": "It usually reads low, and it failed its check on films. For about 55 bulk oxide glasses at room temperature, it gave a median 0.8 of the measured value, and 0.65 to 1.1 for eight in ten. About a quarter of those were measured as diffusivities, which we multiplied by our own heat capacities. For 19 oxide and nitride films the median was 0.8 too, but that range was 0.5 to 1.6, and it predicted the changes between one laboratory's films no better than assuming none. In–Zn and In–Ga–Zn oxides read 0.45 to 0.75, and no oxide of Hf or Zr could be checked. Other temperatures are nearly unchecked, and the cold values can be much lower still, as Si₃N₄'s was at 100 K.", "at_300_k_w_per_m_k": 0.931, "along_x_y_and_z_at_300_k_w_per_m_k": [0.946, 0.945, 0.901], "by_temperature_w_per_m_k": {"100 K": 0.415, "150 K": 0.607, "200 K": 0.748, "250 K": 0.852, "300 K": 0.931, "400 K": 1.04, "500 K": 1.11, "600 K": 1.15}}, "dielectric_response": {"method": "Perturbation theory in r²SCAN+rVV10 by our DFT code, on a shifted 2×2×2 mesh, with the ions' part from the harmonic modes at Γ. One soft mode can dominate that part in a cell.", "known_error": "These weren't themselves checked against measurements. In 356 oxide cells both constants were a median 2% above those of a method in VASP, whose static constant erred by about 25% against measured oxides. That one was 1.6 to 1.8 times too high for five of nine films with much La or Zr, and only 0.4 to 0.6 of the four highest measured constants, those of Nb₂O₅, SrTa₂O₆, LaLuO₃ and a bismuth borate.", "electronic_dielectric_constant": 2.58, "static_dielectric_constant": 5.24, "mean_born_charges_e": {"Al": 2.63, "B": 2.15, "N": -2.02, "O": -1.71, "Si": 3.22}}, "notes_on_the_results": {"caution": ["In this cell, as last relaxed in r²SCAN+rVV10 by our DFT code, boron has only two neighbours within 2 Å at 1 of 8 sites. The learned potential's fast quench often leaves such atoms, which a real glass needn't have. In r²SCAN+rVV10, cells with them typically have a harmonic mode at 1,800 to 2,100 cm⁻¹, which cells without them lack."]}, "run_times": ["r²SCAN+rVV10 relaxation, perturbation theory with a field and Allen–Feldman sums in our DFT code (99 atoms): 376 s on 16 vCPUs (AMD EPYC)."]}